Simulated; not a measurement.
{"formula": "Zr2CoCuSn2", "space_group": "P3m1", "property": "magnetic ground state among collinear orders", "method": {"name": "r²SCAN", "program": "dft", "known_error": "On metals of V to Ni other than oxides and halides in our tests, it told rightly whether a magnet has a net moment or is an antiferromagnet in 82 of 96, made strong magnets' net moments 14% too large on average, and gave moments to 13 of 22 that have no magnetic order. Its competing phases and elements may have used one too. Put on one zero, their energies agreed within 0.13 meV per atom in nine of ten, but about one magnetic run in fifty ended in another state."}, "notes": ["The moments are spins alone, and a site's is that within a sphere whose radius is about 0.4 of its atom's shortest bond.", "A label such as Zr1 counts that element's sites, in the structure's order.", "The values with spin–orbit coupling rest on a further run, with no atom moved and the spins started along c. All the others leave it out."], "caution": "Some of these results are doubtful; see the notes after them.", "values": {"magnetic_order": "antiferromagnetic", "kind_of_order_is_decided_in_this_method": true, "net_moment_μB_per_formula_unit": 0.0, "site_moments_μB": {"Zr1": [0.04, -0.04], "Zr2": [0.04, -0.04], "Co": [0.75, -0.75]}, "with_spin_orbit": {"sizes_of_spin_moments_μB": {"Co": 0.73}}, "without_it_on_the_same_k_points": {"sizes_of_spin_moments_μB": {"Co": 0.74}}, "list_of_orders": [{"order": "the ground state's order (spins opposed in 2/3 of the Co–Co pairs at 4.34 Å and none at 6.87 Å)", "energy_meV_per_magnetic_atom": -5.4}, {"order": "spins opposed in 2/3 of the Co–Co pairs at 4.34 Å and all at 6.87 Å (0.5 μB on Co)", "energy_meV_per_magnetic_atom": -1.2}, {"order": "no moments", "energy_meV_per_magnetic_atom": 0}]}, "structure": {"cell": {"a": 4.346, "c": 6.851}, "sites": [["Zr", "1a", 0, 0, 0], ["Zr", "1a", 0, 0, 0.481], ["Co", "1b", "1/3", "2/3", 0.1387], ["Cu", "1c", "2/3", "1/3", 0.6469], ["Sn", "1b", "1/3", "2/3", 0.7521], ["Sn", "1c", "2/3", "1/3", 0.2431]], "relaxed_in": "r²SCAN", "starting_structure": "a calculated one from the Materials Project"}, "ground_state": {"method": "r²SCAN", "program": "dft", "energy_above_hull_meV_per_atom": 0}, "notes_on_the_results": {"notes": ["A first run with spin–orbit coupling lost most or all of the spin moments, or their order. So the values with the coupling are from a repeat from larger moments, which ended with a free energy 1.1 meV per atom lower. The first runs, with the coupling and without it, were on the DFT code, and the repeats on 0.2.0.", "By their coarse meshes of k-points, the list's energies can be several meV off.", "Spins are opposed in 2/3 of the Co–Co pairs at 4.35 Å. The spins form alternating (100) layers, 3.8 Å apart. Only some starts reach its moments, and DFT often gives such a metal moments that the real one lacks, so this one's may not be real.", "This is the lowest state found from seven collinear starts. The list's distances and energies, per Co, are from rougher runs with fewer k-points, on the structure relaxed from parallel spins. With the two compared states relaxed and with the full k-points, this state lies 6.9 meV per Co below the state without moments."]}}